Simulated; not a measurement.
{"formula": "MgHgCd2S4", "space_group": "I-42m", "property": "second-order optical susceptibility", "method": {"name": "r²SCAN perturbation theory to third order, for the electrons at low frequency with the ions held, on the structure from r²SCAN+rVV10", "program": "The DFT code, with our own scripts for the figures over directions", "known_error": "In our tests on 17 crystals with gaps over 1.5 eV in r²SCAN, a main entry was typically 15% from the one measured with infrared light and at worst 3 times it, in NaNO₂, and small entries were far rougher."}, "notes": ["The response has local fields but no excitons, and keeps r²SCAN's own gap, which is about 1.6 eV on its k-mesh, though a mesh can miss the band edges.", "d is half of χ⁽²⁾, in Voigt's notation with x, y and z along a, b and c. Symmetry, and Kleinman's at low frequency, gives the entries that aren't listed, and all change sign in the inverted crystal.", "A powder's d is Kurtz and Perry's root mean square over orientations, which ignores phase matching. The largest d is a size, without its sign.", "Miller's ratio is the powder's d over the cube of the mean linear susceptibility.", "A direction in square brackets is a lattice vector's.", "The tests that give the known error had no compound of Hg.", "The values leave out spin–orbit coupling.", "The remaining notes are on the crystal's structure and ground state.", "The gap in r²SCAN+rVV10 is typically 20 to 30% too narrow, by our tests."], "structure": {"cell": {"a": 5.8, "c": 11.644}, "sites": [["Mg", "2a", 0, 0, 0], ["Hg", "2b", 0, 0, 0.5], ["Cd", "4d", 0, 0.5, 0.25], ["S", "8i", 0.2409, 0.2409, 0.1227]], "relaxed_in": "r²SCAN+rVV10", "starting_structure": "a calculated one from the Alexandria database"}, "values": {"powder_d_pm_per_V": 14.7, "largest_d_with_pump_and_harmonic_polarised_alike_pm_per_V": 20.1, "light_polarised_for_that_d": "along [221]", "d_pm_per_V": {"d14": 17.4}, "refractive_indices_for_light_polarised": {"across c": 2.339, "along c": 2.348}, "miller_ratio_pm_per_V": 0.163}, "ground_state": {"method": "r²SCAN+rVV10", "program": "dft", "energy_above_hull_meV_per_atom": 29, "magnetic_order": "none"}, "run_times": {"this_property": ["r²SCAN DFPT Raman tensors and χ⁽²⁾ with their ground state (8 atoms, 4×4×4 k-mesh, 7×7×7 k-mesh for the density and further k-points of its own for the field's response): 8.2 min on 16 vCPUs (Intel Xeon)."]}}